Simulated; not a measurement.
{"formula": "K2Pd2NpSe4", "space_group": "C2/m", "property": "band gap", "method": {"name": "HSE06, without phonons or spin–orbit coupling", "program": "dft", "known_error": "In our tests HSE06 left no gap in two magnets that are measured to have one of about 1 eV or more."}, "notes": ["The calculation keeps the crystal's symmetry, so it could miss a gap that needs orbitals or charges to order, or atoms to pair.", "The remaining notes are on the crystal's structure and ground state.", "A partly filled 5f shell has several states in r²SCAN, and a calculation can end in one that is up to 0.1 eV per atom above the lowest, with another gap and another ranking of the magnetic orders. In our tests, r²SCAN's volumes for metals with moments on uranium, plutonium or americium ran from 6% too small to 15% too large.", "The ground state's moments on neptunium are the spins alone, without the orbital moments that spin–orbit coupling brings. The real moments on neptunium, and their order, may be quite different, and in many such metals they vanish.", "DFT can miss strong correlation in the 5f bands of neptunium, so the real states at the Fermi level may be quite different.", "r²SCAN+rVV10 can give a metal moments that are too large, or that the real one lacks, and can choose the wrong order."], "values": {"band_gap_eV": 0.0}, "structure": {"cell": {"a": 15.046, "b": 4.114, "c": 7.806, "beta": 109.96}, "sites": [["K", "4i", 0.1311, 0, 0.5711], ["Pd", "4i", 0.3106, 0, -0.0069], ["Np", "2a", 0, 0, 0], ["Se", "4i", 0.198, 0, 0.1906], ["Se", "4i", 0.4857, 0, 0.2416]], "relaxed_in": "r²SCAN+rVV10", "starting_structure": "a calculated one from the Alexandria database"}, "ground_state": {"method": "r²SCAN+rVV10", "program": "dft", "energy_above_hull_meV_per_atom": 66, "band_gap_eV": 0.0, "band_gap_with_spin_orbit_eV": 0.0, "magnetic_order": "ferromagnetic", "kind_of_order_is_decided_in_this_method": false}, "notes_on_the_results": {"notes": ["Neither spin has a gap at the Fermi level in HSE06."]}, "run_times": {"this_property": ["HSE06 single point with band energies, 4 runs (9 atoms, 84 k-points, bands at 14 k-points, spin-polarised): 42 to 91 min each on 16 vCPUs (Intel Xeon), summing to 4.2 h.", "PBEsol+U single point, 3 runs (9 atoms, 12 k-points, spin-polarised): 11 s to 3.4 min each on 4 vCPUs (Intel Xeon), summing to 3.9 min.", "PBEsol+U search for the lowest filling of the orbitals (9 atoms, 12 k-points, spin-polarised, light settings): 83 s on 4 vCPUs (Intel Xeon).", "Together these used 68 vCPU-hours."]}}